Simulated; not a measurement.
{"formula": "YNi2Rh3", "space_group": "P6/mmm", "property": "band gap", "method": {"name": "HSE06, without phonons or spin–orbit coupling", "program": "dft", "known_error": "In our tests HSE06 closed several narrow gaps, of up to 0.3 eV, and an optical one of 0.75 eV. A zero can also be false where the real crystal has a lower symmetry."}, "values": {"band_gap_eV": 0.0}, "structure": {"cell": {"a": 5.155, "c": 3.994}, "sites": [["Y", "1a", 0, 0, 0], ["Ni", "2c", "1/3", "2/3", 0], ["Rh", "3g", 0.5, 0, 0.5]], "relaxed_in": "r²SCAN", "starting_structure": "a calculated one from the Alexandria database"}, "ground_state": {"method": "r²SCAN", "program": "dft", "energy_above_hull_meV_per_atom": 38, "band_gap_eV": 0.0, "magnetic_order": "none"}, "run_times": {"this_property": ["HSE06 single point with band energies (6 atoms, 189 k-points, bands at 9 k-points): 17 s on 16 vCPUs (AMD EPYC)."]}}